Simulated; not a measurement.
{"formula": "AgInSnSe4", "space_group": "I-4", "property": "Bader charges", "method": {"name": "r²SCAN+rVV10, with Bader's analysis of the density", "program": "our DFT code", "known_error": "In our tests on over 100 crystals, our DFT code's and VASP's mean charges of an element differed by 0.01 e in the median, and by about 0.3 e at most, in perchlorates, where our DFT code's match a calculation with all the electrons."}, "notes": ["A Bader charge is not an oxidation state: in a salt it's usually smaller, and in an alloy it also counts how the atoms share the space.", "Our own script averages the atoms' charges, and gives any maximum of the density on a bond between two like atoms of a non-metal or metalloid to those atoms.", "The values leave out spin–orbit coupling.", "The remaining notes are on the crystal's structure and ground state.", "r²SCAN+rVV10 puts Cu's and Ag's filled d levels too high, so such a compound's gap is typically 0.6 to 1.1 eV too narrow, and can close."], "values": {"mean_charges_e": {"Ag": 0.3, "In": 1.12, "Sn": 1.25, "Se": -0.67}, "mean_basin_volumes_Å3": {"Ag": 23.4, "In": 21.0, "Sn": 21.3, "Se": 32.2}}, "structure": {"cell": {"a": 5.866, "c": 11.311}, "sites": [["Ag", "2a", 0, 0, 0], ["In", "2c", 0, 0.5, 0.25], ["Sn", "2b", 0, 0, 0.5], ["Se", "8g", 0.218, 0.2672, 0.6374]], "relaxed_in": "r²SCAN+rVV10", "starting_structure": "a calculated one from the Materials Project"}, "ground_state": {"method": "r²SCAN+rVV10", "program": "our DFT code", "energy_above_hull_meV_per_atom": 6, "magnetic_order": "none"}, "run_times": {"this_property": ["Our DFT code, r²SCAN+rVV10 single point with Bader charges (7 atoms, 200 k-points): 27 s on 4 vCPUs (AMD EPYC)."]}}